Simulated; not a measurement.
{"formula": "Cu3AmTe3", "space_group": "R-3", "property": "magnetic ground state among collinear orders", "method": {"name": "r²SCAN", "program": "dft", "known_error": "On compounds of Ce, Yb and the actinides in our tests, it told rightly whether a magnet has a net moment or is an antiferromagnet in 29 of 41, and gave moments to 30 of 43 that have no magnetic order."}, "notes": ["The moments are spins alone, and a site's is that within a sphere whose radius is about 0.4 of its atom's shortest bond.", "The values with spin–orbit coupling rest on a further run, with no atom moved and the spins started along c. All the others leave it out.", "The polarisation is averaged over about 0.1 eV.", "Nearly all the compounds of Am from which the hull is built are copies of like elements' compounds, so a missing competing phase is likelier than usual.", "A partly filled 5f shell has several states in r²SCAN, and a calculation can end in one that is up to 0.1 eV per atom above the lowest, with another gap and another ranking of the magnetic orders. In our tests, r²SCAN's volumes for metals with moments on americium ran from 4 to 15% too large. In our tests against measurement, r²SCAN bound trivalent americium too weakly, by about 0.8 eV for each Am atom, and tetravalent by 0.4. So it can make americium divalent where it really isn't.", "The moments on americium are the spins alone, without the orbital moment. In trivalent americium, the usual kind, the orbital moment cancels the spin, so americium may really have no moment.", "r²SCAN can give a metal moments that are too large, or that the real one lacks, and can choose the wrong order."], "caution": "Some of these results are doubtful; see the notes after them.", "structure": {"cell": {"a": 7.428, "c": 21.727}, "sites": [["Cu", "18f", 0.008, 0.357, 0.1264], ["Am", "6c", 0, 0, 0.3342], ["Te", "18f", 0.0031, 0.3212, 0.9138]], "relaxed_in": "r²SCAN", "starting_structure": "a guess, made by putting other elements into another crystal's structure, with its cell estimated from like compounds, by learned potentials and a fit to DFT's volumes"}, "values": {"magnetic_order": "ferromagnetic", "kind_of_order_is_decided_in_this_method": true, "net_moment_μB_per_formula_unit": 6.19, "magnetisation_T": 0.42, "site_moments_μB": {"Cu": -0.06, "Am": 6.4, "Te": -0.07}, "spin_polarisation_at_fermi_level_percent": 62, "with_spin_orbit": {"sizes_of_spin_moments_μB": {"Am": 6.16}, "net_spin_moment_μB_per_formula_unit": 6.03}, "without_it_on_the_same_k_points": {"sizes_of_spin_moments_μB": {"Am": 6.4}, "net_spin_moment_μB_per_formula_unit": 6.23}, "list_of_orders": [{"order": "parallel spins", "energy_meV_per_magnetic_atom": 0}, {"order": "spins opposed in none of the Am–Am pairs at 4.29 Å and all at 7.21 Å", "energy_meV_per_magnetic_atom": 5.8}, {"order": "spins opposed in 1/3 of the Am–Am pairs at 4.29 Å and none at 7.21 Å", "energy_meV_per_magnetic_atom": 12.0}, {"order": "spins opposed in 1/3 of the Am–Am pairs at 4.29 Å and all at 7.21 Å", "energy_meV_per_magnetic_atom": 12.3}, {"order": "spins opposed in all of the Am–Am pairs at 4.29 Å and none at 7.21 Å", "energy_meV_per_magnetic_atom": 52}]}, "ground_state": {"method": "r²SCAN", "program": "dft", "energy_above_hull_meV_per_atom": 29}, "notes_on_the_results": {"notes": ["By their coarse meshes of k-points, the list's energies can be several meV off.", "This is the lowest state found from 12 collinear starts. The list's distances and energies, per Am, are from rougher runs with fewer k-points, on the structure relaxed from parallel spins. With the full k-points, and relaxed only where that promised a gain, the best other state lies 11.3 meV per Am higher. The list leaves out further states, from +26 up.", "It isn't a half-metal: the minority spin has a gap of 1.64 eV, but the Fermi level lies 0.28 eV below it. DFT can miss strong correlation in the 5f bands of americium, so the real states at the Fermi level may be quite different."]}}